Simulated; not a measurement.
{"formula": "AuSn2", "space_group": "R-3m", "property": "electric field gradients and quadrupole couplings", "method": {"name": "r²SCAN", "program": "dft", "known_error": "These runs use's own PAW data, which differ from the ground state's."}, "notes": ["The gradients are for atoms at rest. Vzz is the tensor's principal value of largest size. A coupling is the size of eQVzz/h, for the isotope's tabulated quadrupole moment Q (Stone, IAEA, INDC(NDS)-0833, 2021).", "Spin–orbit coupling is left out, which can move the gradients at and beside Au and Sn. In our tests it moved some heavy elements' by next to nothing, and Bi's in Bi₂Se₃ by over half.", "The remaining notes are on the crystal's structure and ground state.", "r²SCAN puts grey tin, the reference for Sn, about 0.1 eV per atom too far below white tin, the metal (against the real difference in Mehl et al., arXiv:2010.07168). So a metal's formation energy can be about 0.1 eV too high for each Sn atom, as our fit to measured intermetallics also finds, with a wide scatter. That changes its energy above the hull only where elemental Sn is a competing phase."], "caution": "Some of these results are doubtful; see the notes after them.", "values": {"sites": {"Au": {"Vzz_1e21_V_per_m2": -8.63, "asymmetry": 0.0, "Vzz_axis": "along c (towards a neighbouring Sn)", "isotope": "197Au", "quadrupole_coupling_size_MHz": 114, "highest_NQR_line_MHz": 57.0}, "Sn": {"Vzz_1e21_V_per_m2": -8.19, "asymmetry": 0.0}}}, "structure": {"cell": {"a": 4.963, "c": 10.596}, "sites": [["Au", "3a", 0, 0, 0], ["Sn", "6c", 0, 0, 0.2642]], "relaxed_in": "r²SCAN", "starting_structure": "a calculated one from the Alexandria database"}, "ground_state": {"method": "r²SCAN", "program": "dft", "energy_above_hull_meV_per_atom": 60, "magnetic_order": "none"}, "notes_on_the_results": {"notes": ["By Löwdin's projections in the DFT code, Au's d orbitals hold 9.59 electrons, and dxy + dx²−y² − (dxz + dyz)/2 − dz² is +0.02, with z along the axis of Vzz. These counts move charge from anions to cations, so they compare only between sites with like neighbours, and to about 0.03 electron. A positive imbalance makes Vzz more positive, but uneven p orbitals, which aren't counted, often outweigh it.", "The gradient at Au is less sure than the known error says. Those of linear gold(I) were 11 to 38% too small, and those of square-planar gold(III) up to 1.9 mm/s off, most of all where the measured one is near zero.", "At Sn, a coarser mesh of k-points may change the gradient by up to a quarter, or by 0.04 × 10²¹ V/m² where it is small.", "The remaining notes are on the crystal's structure and ground state.", "Another structure of this formula, a measured one (COD 7209398) in space group Pbca, lies 51 meV per atom below the crystal."]}, "run_times": {"this_property": ["r²SCAN single point with electric field gradients (3 atoms, 25×25×25 k-mesh): 83 s on 4 vCPUs (Intel Xeon).", "r²SCAN single point with electric field gradients on a coarser k-mesh as a check (3 atoms, 18×18×18 k-mesh): 35 s on 4 vCPUs (Intel Xeon).", "r²SCAN single point (3 atoms, 15×15×15 k-mesh): 30 s on 4 vCPUs (Intel Xeon).", "Together these used 9.9 vCPU-minutes."]}}